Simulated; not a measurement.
{"formula": "MnH2Cl2", "space_group": "C2/m", "property": "relaxed structure and formation energy", "method": {"name": "r²SCAN+U+rVV10 (U = 1.7 eV on Mn)", "program": "dft", "known_error": "On oxides and halides with a U in our tests, it missed measured formation enthalpies by 0.03 eV per atom and volumes by 2% on average. Its competing phases and elements may have used any of our builds. Put on one zero, their energies agreed within 0.13 meV per atom in nine of ten, but about one magnetic run in fifty ended in another state."}, "notes": ["A learned potential took the relaxation's first steps, and DFT finished it. No distortion of lower symmetry was looked for, except any that an order of spins or orbitals brings, so the crystal may be unstable against one.", "The hull is built from a list of measured and predicted phases of these elements, in the same method. Most of those were relaxed by a learned potential and then loosely by DFT, which in a few left the potential's cell as it was.", "The energies of the metals with a U, and of O₂, F₂ and Cl₂, each have a shift that is fitted to measured formation enthalpies.", "The formation energy leaves out zero-point energy, which matters with so much hydrogen.", "The formation energy is relative to Mn's fitted energy, H₂ molecules and Cl₂'s fitted energy.", "In our tests on five chlorides and bromides, the gap in r²SCAN with a U was up to 1.5 eV too narrow.", "r²SCAN+U+rVV10 can choose the wrong magnetic order, or give one to a crystal that really has none."], "caution": "Some of these results are doubtful; see the notes after them.", "values": {"formation_energy_eV_per_atom": -0.973, "energy_above_hull_meV_per_atom": 8, "band_gap_eV": 3.89, "gap_is_direct": false, "least_direct_gap_eV": 4.9, "density_g_per_cm3": 2.21, "volume_Å3_per_atom": 19.24, "magnetic_order": "ferromagnetic", "kind_of_order_is_decided_in_this_method": false, "net_moment_μB_per_formula_unit": 5.0, "dimensions_of_bonding": 2, "is_polar": false, "nearest_neighbours_Å": {"H–H": 0.74, "Mn–Cl": 2.54}, "neighbours": {"Mn": "6 Cl at 2.54 Å [MnCl₆ octahedron]", "H": "1 H at 0.74 Å", "Cl": "3 Mn at 2.54 Å"}, "shortest_distances_of_other_pairs_Å": {"Mn–Mn": 3.69}, "lowest_mixture_of_other_formulas": [{"formula": "MnCl2", "space_group": "R-3m", "share_of_atoms": 0.6, "formation_energy_eV_per_atom": -1.635, "structure_is_from": "the Materials Project"}, {"formula": "H2", "share_of_atoms": 0.4}], "energy_above_that_mixture_meV_per_atom": 8}, "structure": {"cell": {"a": 6.384, "b": 3.688, "c": 8.172, "beta": 90.67}, "sites": [["Mn", "2a", 0, 0, 0], ["H", "4i", 0.0561, 0, 0.513], ["Cl", "4i", 0.3309, 0, 0.8294]], "relaxed_in": "r²SCAN+U+rVV10 (U = 1.7 eV on Mn)", "before_relaxation": {"source": "a calculated one from the Alexandria database", "space_group": "C2/m", "cell": {"a": 6.399, "b": 3.702, "c": 8.52, "beta": 92.78}, "sites": [["Mn", "2a", 0, 0, 0], ["H", "4i", 0.0508, 0, 0.524], ["Cl", "4i", 0.3233, 0, 0.8369]]}}, "notes_on_the_results": {"notes": ["The lowest orders that were compared lie within 1 meV per magnetic atom of each other, so in this method the crystal would order only below about 10 K, if at all, unless other pairs of spins couple more strongly.", "Through its 6 Cl, Mn shares edges with 6 Mn.", "The strongest bonds, judged by their lengths, form layers and separate H₂ groups, and the shortest contact between those is H–H at 3.10 Å. That joins two of one kind of part, and not parts of different kinds.", "Another structure of this formula, one from Alexandria in space group C2/m too, lies 1 meV per atom above the crystal, which counts as a tie, and its volume is about 5% larger.", "The magnetic order is undecided, since the lowest states are too close to rank with confidence.", "Occupations of the d shells' natural orbitals, out of 1 for each spin, with U = 1.7 eV on Mn: Mn, majority 1.00 × 5 and minority 0.10 × 2, 0.02 × 3.", "The band gap runs from the top of the valence bands at the zone-boundary point k = (0, 0, 0.5) in the majority spin to the bottom of the conduction bands at the zone-boundary point k = (1, 0, −0.5) in the other. The least direct gap within one spin lies at the zone-boundary point k = (0, 0, 0.5). Here k is in the reciprocal axes of the conventional cell."]}, "run_times": {"relaxation_and_ground_state": ["The learned potential PET-OMat, first guess at the structure, which DFT may not use (5 atoms): 9 s on 4 vCPUs (Intel Xeon).", "r²SCAN+U+rVV10 single point, 10 runs (spin-polarised): from 6 s (5 atoms, 108 k-points, light settings) to 8 s (5 atoms, 128 k-points, light settings) on 4 vCPUs (AMD EPYC), summing to 72 s.", "r²SCAN+U+rVV10 single point, 6 runs (spin-polarised, light settings): from 5 s (10 atoms, 54 k-points) to 13 s (20 atoms, 24 k-points) on 16 vCPUs, summing to 43 s.", "r²SCAN+U+rVV10 relaxation, 5 runs (spin-polarised): from 6 s (5 atoms, 108 k-points, 2 steps) to 10 s (5 atoms, 98 k-points, 10 steps) on 16 vCPUs (AMD EPYC), summing to 42 s.", "r²SCAN+U+rVV10 single point with band energies, 2 runs (5 atoms, 400 k-points, spin-polarised): 7 s (bands at 10 k-points) and 9 s (bands at 165 k-points) on 16 vCPUs (AMD EPYC).", "Together these used 32 vCPU-minutes."]}}